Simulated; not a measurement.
{"formula": "SrB2Br8", "space_group": "C2/c", "property": "band gap", "method": {"name": "HSE06, without phonons or spin–orbit coupling, but for the values that name the coupling", "program": "dft"}, "notes": ["HSE06's band edges were sought on its k-mesh, at points where the ground state's bands lie at or near their edges, and where its own levels pointed to a narrower gap. So a place that symmetry doesn't fix is usually taken from those bands, and is only rough.", "Coordinates of k are in the reciprocal axes of the conventional cell."], "values": {"band_gap_eV": 5.53, "gap_type": "indirect", "valence_top_at": "near k = (0.17, 0.44, −0.25)", "conduction_bottom_at": "near k = (1.06, 0, −0.25)", "least_direct_gap_eV": 5.62, "least_direct_gap_at": "near k = (1, 0, −0.25)", "band_gap_with_spin_orbit_eV": 5.46}, "structure": {"cell": {"a": 16.561, "b": 9.519, "c": 10.254, "beta": 126.76}, "sites": [["Sr", "4e", 0, 0.0359, 0.25], ["B", "8f", 0.1008, 0.2592, 0.0623], ["Br", "8f", 0.049, 0.1906, 0.5791], ["Br", "8f", 0.1102, 0.4442, -0.0099], ["Br", "8f", 0.1481, 0.2639, 0.2977], ["Br", "8f", 0.1855, 0.1135, 0.0489]], "relaxed_in": "r²SCAN+rVV10", "starting_structure": "a calculated one from the Alexandria database"}, "ground_state": {"method": "r²SCAN+rVV10", "program": "dft", "energy_above_hull_meV_per_atom": 28, "band_gap_eV": 4.69, "magnetic_order": "none"}, "notes_on_the_results": {"notes": ["The gap with spin–orbit coupling is HSE06's, less the 0.07 eV that the coupling takes from the gap in r²SCAN on this structure."], "on_the_method": {"known_error": "In our tests on ten ionic halides to which it gave 4 to 6 eV, HSE06 was 1.1 to 2.6 eV narrower than the measured band gap."}}, "run_times": {"this_property": ["HSE06 single point with band energies (22 atoms, 2×2×2 k-mesh, bands at 3 k-points): 18 s on 32 vCPUs (Intel Xeon).", "r²SCAN single point (22 atoms, 16 k-points): 15 s on 4 vCPUs (Intel Xeon).", "r²SCAN single point (22 atoms, 72 k-points): 13 s on 16 vCPUs (Intel Xeon).", "r²SCAN single point with band energies, 2 runs (22 atoms, 16 k-points): 16 s (bands at 47 k-points) and 17 s (bands at 26 k-points) on 16 vCPUs (Intel Xeon).", "r²SCAN+SOC single point with band energies (22 atoms, 16 k-points, with a search for the band edges over many further k-points): 45 s on 16 vCPUs (Intel Xeon).", "Together these used 35 vCPU-minutes.", "Of these, the runs added for a study of the band edges with spin–orbit coupling (methods run: r²SCAN, r²SCAN+SOC) used 25 vCPU-minutes.", "A calculation may also rest on runs that weren't added for it."]}}